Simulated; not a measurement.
{"formula": "CaCO3", "space_group": "Pnma", "property": "point defect", "of": {"defect": "interstitial Ca"}, "method": {"name": "HSE06 supercell at one k-point, with the atoms held where r²SCAN left them after a search in PBEsol, and corrected for its size", "program": "VASP 6.6.1, with our DFT code for the band gap and the permittivities, and pydefect 0.10.1 for the correction"}, "notes": ["Charges from +2 to 0 were calculated, in a supercell of 80 atoms whose images lie 9.9 Å apart. There, at one mean-value k-point, away from Γ, VASP relaxed seven defect structures with PBEsol, and then, with r²SCAN, the best at each charge that the defect held. A relaxation stops, often at its first step in the second functional, once it is predicted to gain under 4 meV more in the first or 8 meV in the second, and that gain is counted. One that runs out of steps may have up to 50 meV left. The size correction (after Kumagai and Oba) uses a static permittivity of 6.9 to 12.1 by axis.", "Only its likeliest places were calculated, so a lower one may have been missed. Only the nearest neighbours are listed, so longer bonds may be left out.", "The remaining notes are on the crystal's structure and ground state.", "The gap in r²SCAN is typically 20 to 30% too narrow, by our tests."], "caution": "Some of these results are doubtful; see the notes after them.", "values": {"host_band_gap_eV": 6.22, "stable_charges": [2, 0], "further_charges_may_be_stable": true, "transition_levels": [{"charges": "+2/0", "above_valence_band_eV": 3.87, "below_conduction_band_eV": 2.35}]}, "structure": {"cell": {"a": 5.694, "b": 4.956, "c": 7.945}, "sites": [["Ca", "4c", 0.2404, 0.25, 0.0848], ["C", "4c", 0.0866, 0.25, 0.7377], ["O", "4c", 0.0972, 0.25, 0.5769], ["O", "8d", 0.0884, 0.0258, 0.8195]], "relaxed_in": "r²SCAN", "starting_structure": "a measured one from the Crystallography Open Database"}, "ground_state": {"method": "r²SCAN", "program": "our DFT code", "energy_above_hull_meV_per_atom": 0, "magnetic_order": "none"}, "notes_on_the_results": {"notes": ["VASP then ran HSE06 on three of the defect's structures and on the perfect cell, with the atoms held. Those are the states that were stable in r²SCAN or might become so, and the hybrid hasn't tested any other charge. The valence-band top is the perfect cell's highest level, moved by r²SCAN's step from its k-point to the true top, and the gap of 6.2 eV is HSE06's by our DFT code.", "As the Fermi level rises through the gap, the defect's charge goes from +2 to 0. (+2/0) lies 3.87 eV above the valence-band top and 2.35 eV below the conduction-band bottom. It takes more than one electron at once (negative U), and there the charge +1 lies 0.96 eV higher. No negative state was found to be stable in the gap.", "Counting from the valence-band top, the study from r²SCAN's energies, in the same gap, has (+2/0) at 3.84 eV.", "At a charge of +2, it has 7 O at 2.10 to 2.43 Å. At a charge of 0, it has 7 O at 2.15 to 2.47 Å, and 2 C atoms have moved 0.6 to 0.7 Å off their sites.", "No run was made at a negative charge, since the search stops where PBEsol shows no level of the defect's own for more electrons, so such a state isn't ruled out.", "HSE06 often makes so wide a gap too narrow, by a few tenths of an eV or, in the widest, by over 2 eV, so levels may lie further from one edge or both than is given, and one just inside the true gap may be missed."], "on_the_method": {"known_error": "This sort of defect wasn't checked systematically, but donors' levels deeper than 0.1 eV were 0.3 eV from measured ones on average, and anion vacancies' 0.5 eV."}}, "run_times": {"this_property": ["Our DFT code, r²SCAN single point (20 atoms, 54 k-points): 15 s on 4 vCPUs (Intel Xeon).", "Our DFT code, HSE06 single point with band energies (20 atoms, 24 k-points, bands at 1 k-point): 47 s on 16 vCPUs (Intel Xeon).", "Our DFT code, r²SCAN single point with band energies (20 atoms, 90 k-points, bands at 4 k-points): 27 s on 4 vCPUs (Intel Xeon).", "Our DFT code, r²SCAN DFPT Γ-point phonons, permittivity and Born charges with their ground state (20 atoms, 54 k-points, further k-points of its own for the field's response): 48 s on 16 vCPUs (Intel Xeon).", "pydefect, finite-size charge corrections, 9 runs: 2 to 3 s each on 4 vCPUs, summing to 22 s.", "Its runs, timed or not, include those on the perfect crystal, and the semilocal search for the defect's structures."]}}